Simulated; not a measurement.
{"formula": "GaAl2P3", "space_group": "Cc", "property": "vacancy", "of": {"defect": "Ga vacancy", "charge": 0}, "method": {"name": "r²SCAN supercell, relaxed in a fixed cell", "program": "dft", "known_error": "In 25 pure metals the vacancy's energy was 0.3 eV from the measured one on average and up to 1.1 eV off, and five vacancies other than O's in compounds with a gap were 0.2 to 1.1 eV too low; no alloy or metallic compound was checked, and of magnetic compounds only two oxides, whose O vacancies were 0.3 and 0.9 eV too high."}, "notes": ["It is in a supercell of 60 atoms that repeats every 10.9 Å.", "In the compound the chemical potential of Ga is at most its element's, and wherever it is lower, the vacancy costs less by as much.", "Only the neutral defect was calculated, though in a crystal with a gap a charged one may cost less.", "The remaining notes are on the crystal's structure and ground state.", "The gap in r²SCAN is typically 20 to 30% too narrow, by our tests."], "structure": {"cell": {"a": 6.702, "b": 11.606, "c": 6.701, "beta": 109.48}, "sites": [["Ga", "4a", 0, 0.083, 0], ["Al", "4a", 0.0002, 0.2499, 0.5001], ["Al", "4a", 0.4996, 0.0834, 0.5], ["P", "4a", 0.3749, 0.4168, 0.1252], ["P", "4a", 0.3752, 0.2503, 0.6251], ["P", "4a", 0.3749, 0.0834, 0.125]], "relaxed_in": "r²SCAN", "starting_structure": "a calculated one from the Alexandria database"}, "values": {"formation_energy_with_its_atom_put_in_its_element_eV": 4.95, "the_same_with_no_atom_moved_eV": 4.98, "element_as": "α-Ga (space group Cmce)", "change_of_net_moment_muB": 3.0}, "ground_state": {"method": "r²SCAN", "program": "dft", "energy_above_hull_meV_per_atom": 3, "magnetic_order": "none"}, "notes_on_the_results": {"notes": ["Relaxing moves the nearest atoms: 4 P by under 0.01 Å on average.", "The crystal's gap in r²SCAN is 1.92 eV, and the vacancy leaves 3.0 empty states in it, about 0.6 eV above the valence band (from 0.4 to 0.9 eV in this cell).", "A learned potential (PET-OMat) gave DFT its first guess, and found no other low minimum by pushing the atoms around this vacancy. Four further starting structures for DFT had a new bond between two of the vacancy's anions. Those gave no clearly lower form."]}, "run_times": {"this_property": ["The learned potential PET-OMat, relaxations of a supercell with a vacancy (59 atoms, 1 defect position): 39 s on 16 vCPUs (AMD EPYC).", "r²SCAN relaxation in a fixed cell, 11 runs (6 k-points): from 16 s (60 atoms, 4 steps) to 47 s (59 atoms, spin-polarised, 5 steps) on 16 vCPUs (AMD EPYC), summing to 6.1 min.", "r²SCAN single point, 22 runs (59 atoms, spin-polarised): from 21 s (6 k-points) to 57 s (18 k-points) on 16 vCPUs (AMD EPYC), summing to 11 min.", "r²SCAN single point, 2 runs (12 atoms): 9 s (30 k-points) and 9 s (90 k-points) on 4 vCPUs.", "Together these used 4.7 vCPU-hours.", "Its runs, timed or not, include those on the perfect crystal, but not any shared ones behind its element's energy."]}}